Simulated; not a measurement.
{"formula": "C7H4N2O2S2", "space_group": "P2_1/c", "property": "refractive index and optical absorption", "method": {"name": "r²SCAN+rVV10 by independent particles, moved to HSE06's gap, without excitons, local fields, phonons or spin–orbit coupling", "program": "dft", "known_error": "In our tests on three crystals of molecules or rare-gas atoms the refractive index was 6 to 9% too high, partly because their relaxed cells are denser than the measured ones."}, "notes": ["Local fields, which are strong in a molecule or a molecular ion, would lower the index most along its bonds, and can halve the birefringence, though they hardly changed a carbonate's.", "The onsets rest on HSE06's gap, which is too narrow in such crystals, and leave out excitons, which lower a real edge and so take back much of that error, or reverse it. In our two tests, that gap lay 0.3 and 0.4 eV above the measured edge of absorption.", "Coordinates of k are in the reciprocal axes of the conventional cell.", "The remaining notes are on the crystal's structure and ground state.", "In a crystal of molecules, the gap in r²SCAN+rVV10 was typically 35 to 45% narrower than by G₀W₀ in our tests."], "caution": "The crystal's structure or ground state is in some doubt; see the notes after the results.", "structure": {"cell": {"a": 3.806, "b": 25.728, "c": 8.79, "beta": 113.51}, "sites": [["C", "4e", 0.129, 0.168, 0.3615], ["C", "4e", 0.1113, 0.1215, 0.4398], ["C", "4e", 0.1388, 0.583, 0.1497], ["C", "4e", 0.1849, 0.0764, 0.9184], ["C", "4e", 0.0993, 0.6788, 0.3038], ["C", "4e", 0.3665, 0.5925, 0.3162], ["C", "4e", 0.3504, 0.6401, 0.3923], ["H", "4e", 0.1578, 0.5466, 0.0921], ["H", "4e", 0.0813, 0.7159, 0.358], ["H", "4e", 0.2989, 0.1156, 0.5685], ["H", "4e", 0.3103, 0.0233, 0.1124], ["O", "4e", 0.4354, 0.2467, 0.3841], ["O", "4e", 0.3887, 0.6974, 0.8979], ["N", "4e", 0.4093, 0.2068, 0.4562], ["N", "4e", 0.3756, 0.0589, 0.0752], ["S", "4e", 0.1332, 0.5427, 0.7372], ["S", "4e", 0.3236, 0.1399, 0.901]], "relaxed_in": "r²SCAN+rVV10", "starting_structure": "a measured one from the Crystallography Open Database"}, "values": {"refractive_index_at_long_wavelengths": 2.07, "electronic_permittivity": 4.27, "refractive_index_at_589_nm": 2.25, "refractive_index_at_589_nm_by_polarisation": {"at 27° from a": 1.72, "along b": 2.33, "at 50° from c": 2.61}, "birefringence_at_long_wavelengths": 0.669, "birefringence_at_589_nm": 0.885, "abbe_number": 5.2, "onset_of_direct_absorption_at_1_per_μm_eV": 3.0, "onset_above_band_gap_eV": 0.05, "onset_of_direct_absorption_at_10_per_μm_eV": 3.0, "direct_absorption_at_589_nm_per_μm": 0, "efficiency_of_an_ideal_solar_cell_0.5_μm_thick_by_direct_absorption_percent": 4.5}, "ground_state": {"method": "r²SCAN+rVV10", "program": "dft", "energy_above_hull_meV_per_atom": 376, "magnetic_order": "none"}, "notes_on_the_results": {"notes": ["Every transition is moved up by 0.71 eV, which makes the least direct gap 3.00 eV, as in HSE06. The band gap in HSE06 is 2.94 eV, and without phonons nothing is absorbed between the two.", "The transition across r²SCAN+rVV10's least direct gap, at a point near k = (0.21, 0, −0.1), is weak: its Kane energy 2|p|²/m is 0.25 eV, as a mean over polarisations. Several states lie at each end, and the Kane energy is summed over those at one end. The first transition at that point whose mean Kane energy is 1 eV or more lies 1.01 eV higher. But absorption is strong just above that gap, so the transition across the least direct gap doesn't describe the edge.", "The polarisations' onsets lie close together: their spread, from where one reaches 1 per μm to where all do, is 0.03 eV.", "Up to 10 eV, the mean ε₂, smoothed by 0.1 eV, has 7 peaks, of which the lowest in energy and the most prominent are 8.5 at 3.1 eV, 5.1 at 4.2 eV, 4.6 at 5.0 eV and 3.8 at 7.7 eV.", "Sunlight (AM1.5G) offers 2.2 mA/cm² above the band gap of 2.94 eV, of which a film 500 nm thick on a mirror, with no reflection at its front, absorbs 1.9 by direct transitions. With only the radiative loss of a perfect absorber with that gap, a film's efficiency would be 4.5%.", "The remaining notes are on the crystal's structure and ground state.", "The crystal's relaxation moved far from the starting structure."]}, "run_times": {"this_property": ["HSE06 single point with band energies (68 atoms, 15 k-points, bands at 9 k-points): 70 s on 32 vCPUs (Intel Xeon).", "r²SCAN+rVV10 single point with independent-particle optics (68 atoms, 24 k-points, 12-point k-mesh for the optics, 312 bands, k·p interpolation between the k-points): 96 s on 16 vCPUs (Intel Xeon).", "r²SCAN+rVV10 single point with independent-particle optics (68 atoms, 24 k-points, 1 k-point for the optics, 91 empty bands): 76 s on 16 vCPUs (Intel Xeon).", "Together these used 83 vCPU-minutes."]}}